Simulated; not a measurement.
{"formula": "Hf3ZrO8", "space_group": "P1", "property": "Bader charges", "method": {"name": "r²SCAN, with Bader's analysis of the density", "program": "our DFT code", "known_error": "In our tests on over 100 crystals, our DFT code's and VASP's mean charges of an element differed by 0.01 e in the median, and by about 0.3 e at most, in perchlorates, where our DFT code's match a calculation with all the electrons."}, "notes": ["A Bader charge is not an oxidation state: in a salt it's usually smaller, and in an alloy it also counts how the atoms share the space.", "Our own script averages the atoms' charges, and gives any maximum of the density on a bond between two like atoms of a non-metal or metalloid to those atoms.", "The values leave out spin–orbit coupling.", "The remaining notes are on the crystal's structure and ground state.", "The gap in r²SCAN is typically 20 to 30% too narrow, by our tests."], "structure": {"cell": {"a": 5.041, "b": 5.069, "c": 5.256, "alpha": 90.09, "beta": 90.01, "gamma": 90.15}, "sites": [["Hf", "1a", 0, 0, 0], ["Hf", "1a", 0, 0.5007, 0.4353], ["Hf", "1a", 0.5346, 0.5004, 0.9356], ["Zr", "1a", 0.5329, 0.0008, 0.4989], ["O", "1a", 0.1954, 0.1417, 0.3358], ["O", "1a", 0.2008, 0.6429, 0.1035], ["O", "1a", 0.3369, 0.1406, 0.8374], ["O", "1a", 0.3373, 0.6371, 0.6027], ["O", "1a", 0.7301, 0.2514, 0.1981], ["O", "1a", 0.7312, 0.7498, 0.2353], ["O", "1a", 0.8069, 0.2504, 0.7001], ["O", "1a", 0.8076, 0.7491, 0.7367]], "relaxed_in": "r²SCAN", "starting_structure": "an ordered model of a disordered alloy, made by putting other elements into a structure from the Materials Project or the Crystallography Open Database and relaxing it with the learned potential PET-OMat"}, "values": {"mean_charges_e": {"Hf": 2.74, "Zr": 2.7, "O": -1.36}, "mean_basin_volumes_Å3": {"Hf": 9.8, "Zr": 9.9, "O": 11.9}}, "ground_state": {"method": "r²SCAN", "program": "our DFT code", "energy_above_hull_meV_per_atom": 20, "magnetic_order": "none"}, "run_times": {"this_property": ["Our DFT code, r²SCAN single point with Bader charges (12 atoms, 288 k-points): 19 s on 16 vCPUs (AMD EPYC)."]}}